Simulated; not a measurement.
{"property": "XPS core-level shifts at a defect", "host": "orthorhombic Si₂N₂O", "formula": "Si2N2O", "space_group": "Cmc2_1", "defect": "a vacancy of O", "symbol": "v_O(0)", "charge": 0, "series": ["Core-level shifts of the host's atoms around native defects in orthorhombic Si₂N₂O"], "method": "Every value is calculated by DFT, and not measured, in the plane-wave PAW program VASP 6.6.1. The cell has 160 sites, on a lattice from r²SCAN in our DFT code, with one mean-value k-point, a cutoff of 410 eV and the PAW files N, O and Si_GW. The start is the lowest state of this charge in an earlier search of many sites, shapes and spins, in r²SCAN and HSE06. Its relaxation is in the meta-GGA r²SCAN, as a closed shell. That state's bonds, charges and core levels are used to choose at most three atoms, within 5.5 Å of the defect. On that structure, r²SCAN, the screened hybrid HSE06 and the GGA PBEsol give each one's binding energy as the difference of two total energies (ΔSCF), without and with a whole core hole. Its electron leaves the cell, the valence electrons relax, and the atoms and the other core electrons are held. The hole has no spin, and there is no spin–orbit coupling. Such an energy holds a constant of the PAW file, so only its shift is given, from a reference in the same supercell. Our own code aligns each cell with the perfect one by its far atoms' core levels, and takes out the potential of a charged defect's images, as Kumagai and Oba's point charges (Phys. Rev. B 89, 195205) in the crystal's calculated static permittivity. Bader charges are from critic2, with the smooth valence density summed in the whole density's basins, so they can differ from all-electron ones. The warm-ups start from neutral atoms' density, which in a charged cell draws a harmless warning from VASP's mixer (BRMIX).", "definitions": "A positive shift is to a higher binding energy. It's that between two peaks of one sample, with one Fermi level, in the limit of few defects. A defect that moves the Fermi level also moves all the peaks together, which isn't counted. A charged defect's own potential is counted, with no screening by free carriers or by a nearby defect of the other sign. The initial-state part is from the Kohn–Sham core level in the ground state, and the screening part is the rest, which is negative where the electrons screen the hole better than at the reference. The final state is the one that an SCF with a closed shell reached, and there are no satellites, widths or intensities. Few atoms lie beside a dilute defect, so a shift doesn't show that its peak could be seen. A small v is a vacancy.", "lab_check": "This method missed its lab check, whose mark was a mean miss of 25%. On 36 shifts of a host's atom with one or two known bonds changed, r²SCAN's mean miss was 0.63 eV, or 56% of the measured shifts' mean size (59% in HSE06 and 52% in PBEsol). Of the 34 that were measured at 0.3 eV or more, it gave 33 the right sign and 1 almost no shift, but it gave the smaller shift of Si–H in silicon the wrong sign. All are lines of O, C, Si, Ge or As, so no metal's line was checked, and none was measured at a lone defect in a bulk crystal. They are of the same bond at a surface, at an interface or in a film, where its strain, screening and charge differ. Our shift was too large in 13 of the 14 where our defect was charged (mostly O–H), and too small in 15 of the 22 where it was neutral. On 6 shifts between two forms of a guest, mostly in heavily doped or implanted samples, r²SCAN's mean miss was 2.55 eV (89%), with every sign right. Most of that miss is from two shifts in SiO₂ between forms of opposite charge, which it made about 2.5 times too large.", "known_error": "In our tests in r²SCAN, a cell about twice as large moved 35 shifts at 16 charged defects by a mean 0.02 eV (1.5% of their mean size) and at most 0.08, and 12 shifts at 6 neutral ones by a mean 0.04 eV (6%) and at most 0.15, at a deep defect in silicon. A cutoff of 600 eV with harder PAW files for the light elements moved 20 shifts by a mean 0.01 eV (0.7%). Like atoms' core levels in the perfect cells differ by up to 0.04 eV, and mostly by under 0.01, so a shift of under 0.1 eV means little. Searching 61 defects again, with three times the random moves, found a lower state at 7 of their 183 stable charges (4%).", "notes": ["Any electrons in the empty site are counted in its neighbours' Bader charges, and can be shared out unevenly among like atoms, so only their sum is reliable.", "In our tests on a few gas molecules, the frozen core of this PAW file for Si made Si 2p shifts about 10% larger than all-electron ΔSCF's in PySCF with bonds to F or Cl, and about 20% with bonds to O."], "lines": [{"line": "Si 2p", "atom": "Si1", "which": "the Si whose bonds the defect changes most, or one of several such, which is on or near a site of its own, 1.4 Å from the nearest part of the defect", "neighbours_in_r²SCAN": "3 N at 1.75 to 1.76 Å", "Bader_charge_in_r²SCAN_e": 2.3, "against": "the line of Si in the perfect crystal", "shift_eV": {"r²SCAN": -0.48, "HSE06": -0.42, "PBEsol": -0.39}, "agreement_between_methods": "The three methods agree on the sign. They span 0.09 eV, or 21% of their mean size.", "parts_in_r²SCAN_eV": {"initial_state": 0.1, "screening": -0.58}, "alignment_and_images_included_in_r²SCAN_eV": -0.02, "reference_sites_in_r²SCAN": [{"neighbours": "1 O at 1.63 Å and 3 N at 1.72 to 1.73 Å", "Bader_charge_e": 3.13}]}, {"line": "N 1s", "atom": "N4", "which": "of the N at and around the defect, the one with the largest initial-state shift, which is on or near a site of its own, 2.5 Å from the nearest part of the defect", "neighbours_in_r²SCAN": "3 Si at 1.73 to 1.76 Å", "Bader_charge_in_r²SCAN_e": -2.3, "against": "the line of N in the perfect crystal", "shift_eV": {"r²SCAN": -0.05, "HSE06": -0.04, "PBEsol": -0.05}, "agreement_between_methods": "The three methods agree that it's within 0.1 eV of zero. They span 0.01 eV.", "parts_in_r²SCAN_eV": {"initial_state": 0.17, "screening": -0.22}, "alignment_and_images_included_in_r²SCAN_eV": -0.02, "reference_sites_in_r²SCAN": [{"neighbours": "3 Si at 1.72 to 1.73 Å", "Bader_charge_e": -2.31}]}], "structure_in_r²SCAN": {"shape": "A 2-fold site of O is empty. Of the host's other atoms, these have drawn together: Si–Si from 3.14 to 2.62 Å.", "largest_force_eV_per_Å": 0.03, "triplet_above_the_closed_shell_at_this_structure_and_k_point_eV": 4.64, "nearest_and_most_shifted_atoms": {"columns": "atom, x, y and z (Å from the defect's middle), Bader charge (e), and initial-state shift (eV; N 1s, O 1s and Si 2p) from its own site in the perfect crystal, or for one of the defect's own atoms from its reference", "rows": ["Si1 -1.306 -0.348 -0.260 +2.30 +0.10", "Si2 1.310 -0.349 -0.260 +2.30 +0.10", "N3 -2.278 0.905 0.507 -2.30 +0.16", "N4 2.279 0.907 0.508 -2.30 +0.17", "N5 -1.851 -1.843 0.499 -2.30 +0.11", "N6 1.857 -1.842 0.500 -2.30 +0.11", "N7 -1.845 -0.471 -1.922 -2.30 +0.10", "N8 1.848 -0.472 -1.923 -2.30 +0.10", "Si9 -1.557 -2.003 2.189 +3.12 -0.03", "Si10 1.564 -2.004 2.191 +3.12 -0.02", "O11 0.003 -2.341 2.484 -1.64 +0.00", "O12 0.003 -2.380 -2.458 -1.64 +0.00", "N13 -1.925 -0.491 2.940 -2.31 +0.00", "N14 1.928 -0.492 2.942 -2.31 +0.00", "Si15 2.802 0.756 2.150 +3.12 +0.04", "Si16 -2.811 0.749 2.146 +3.12 +0.06"]}, "primitive_cell_Å": ["0.0000 0.0000 4.8559", "4.4423 2.7505 0.0000", "-4.4423 2.7505 0.0000"], "supercell_matrix": [[-2, 2, 1], [-2, -2, -1], [0, -2, 1]], "nearest_image_Å": 13.5}, "run_times": ["r²SCAN relaxation in VASP, with core levels and a triplet's single point (159 atoms): 1,090 s on 16 vCPUs (AMD EPYC).", "r²SCAN relaxation of the perfect cell in VASP, with core levels (160 atoms): 292 s on 16 vCPUs (AMD EPYC).", "r²SCAN single point in VASP, and its Bader charges in critic2, 2 runs (159 to 160 atoms): 393 to 429 s each on 16 vCPUs (AMD EPYC).", "r²SCAN single points without a core hole and with each, in VASP, from a semilocal warm-up, 3 runs (159 to 160 atoms): 541 to 1,513 s each on 16 vCPUs (AMD EPYC).", "HSE06 single point without a core hole, in VASP, from a semilocal warm-up, 2 runs (159 to 160 atoms): 838 to 1,073 s each on 16 vCPUs (AMD EPYC).", "HSE06 single point with a core hole, in VASP, from a semilocal warm-up, 4 runs (159 to 160 atoms): 680 to 1,042 s each on 16 vCPUs (AMD EPYC, Intel Xeon).", "PBEsol single points without a core hole and with each, in VASP, from a semilocal warm-up, 3 runs (159 to 160 atoms): 149 to 237 s each on 16 vCPUs (AMD EPYC).", "PBEsol single point without a core hole, in VASP, from a semilocal warm-up (160 atoms): 70 s on 16 vCPUs (AMD EPYC)."]}